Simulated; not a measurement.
{"formula": "EuCl3", "space_group": "P2_1/m", "property": "lattice thermal conductivity", "of": {"temperature_K": 600}, "method": {"name": "the phonons' Boltzmann equation with three-phonon, four-phonon and isotope scattering but none by electrons or spins, and wave-like tunnelling between branches, on forces from r²SCAN+rVV10", "program": "The DFT code, phono3py 4.13 and FourPhonon 1.3, with our own scripts for the force constants", "known_error": "In our tests near 300 K, some in PBEsol, crystals that were too anharmonic for this method or had imaginary modes came out at 0.3 to 4 times the measured value."}, "notes": ["The forces are those of the ferromagnetic state that was calculated, at 0 K. Heat that the spins carry is left out, and so is their scattering of phonons. That scattering would lower the lattice's part, above all where the spins are disordered. In our test at 300 K, MnF₂, MnO and MnTe, and NiO and Fe₂O₃ with a U, came out at 0.7 to 1.4 times their measured conductivities, but Cr₂O₃ at 3.4 times.", "Wavevectors q are in the reciprocal axes of the conventional cell.", "The remaining notes are on the crystal's structure and ground state.", "r²SCAN puts Eu's filled 4f levels too high, which narrows the gap of a compound of divalent Eu or closes it, and its volume can be 5% too small. It also binds trivalent Eu too weakly, by about 0.6 eV for each Eu atom beyond its usual error, in our test against measurement.", "Beside the open 4f shell of trivalent Ce, Eu or Yb, the gap in r²SCAN+rVV10 usually opens at the 4f levels, and was 4 to 8 times too narrow in our tests on five oxides.", "r²SCAN+rVV10 can choose the wrong magnetic order, or give one to a crystal that really has none."], "caution": "Some of these results are doubtful; see the notes after them.", "structure": {"cell": {"a": 7.279, "b": 4.193, "c": 7.412, "beta": 119.69}, "sites": [["Eu", "2e", 0.1658, 0.25, 0.3297], ["Cl", "2e", 0.1155, 0.25, 0.9136], ["Cl", "2e", 0.579, 0.25, 0.6988], ["Cl", "2e", 0.8055, 0.25, 0.3939]], "relaxed_in": "r²SCAN+rVV10", "starting_structure": "a calculated one from the Materials Project"}, "values": {"conductivity_W_per_m_K": null}, "ground_state": {"method": "r²SCAN+rVV10", "program": "dft", "energy_above_hull_meV_per_atom": 31, "magnetic_order": "ferromagnetic"}, "notes_on_the_results": {"notes": ["The conductivity isn't settled, since in displacements as large as thermal motion's at 600 K the cubic forces are 30.7% of the harmonic ones, and we trust force constants of the lattice at rest only up to 30%. Its phonons' widths are on average 7.7% of their frequencies. The fitted force constants give no imaginary phonon.", "The solution itself came to 0.95 W/(m K), as a mean over directions. That and the figures below may be far off, and count as no values. In our tests, crystals that were too anharmonic mostly came out at 0.4 to 0.9 times their measured conductivities, but CuI at 4 times. The force constants were fitted to the forces in 178 randomly displaced supercells, without the long-range forces of Born charges, for which the crystal's gap in r²SCAN+rVV10 is too narrow.", "By direction, the solution came to 0.82 W/(m K) along a, 1.23 along b and 0.76 along c, and its principal values are 0.76, 0.86 and 1.23. The lowest lies 9° from c.", "The heat capacity is 1.67 MJ/(m³ K). In displacements as large as classical thermal motion's, the cubic forces are 31% of the harmonic ones. The strongest bonds set that figure, which says little of a loosely held atom. Over all the modes, most of which carry little heat, the phonons' widths are on average 7.7% of their frequencies. Four-phonon collisions make 10% of the scattering of those that carry the heat.", "Half of the heat is carried by phonons below 40 cm⁻¹, and nine tenths below 158, in a spectrum that reaches 243. Half is carried by free paths of over 6.5 nm, in modes that hold 1.3% of the heat capacity. Half is carried by phonons that are faster than 2.0 km/s, and half by those that live longer than 2.9 ps. These medians follow whichever modes still carry the heat, so more scattering can raise them.", "By frequency, in steps of 20 cm⁻¹ from zero, the shares of the heat are 20, 29, 21, 10, 4, 1, 2, 3, 3 and 3%, with 3% above 200. By branch, counted from the lowest at each wavevector, the first 6 carry 23, 24, 32, 2, 3 and 2%, and the other 18 together 15%.", "These are the 8 modes with the largest shares of the heat on this mesh of 1,377 wavevectors, each with its number of equivalent wavevectors, its frequency, speed and lifetime, and their joint share: branch 3 at q = (0, 1/17, 0), ×2, 19 cm⁻¹, 4.0 km/s, 32 ps, 3.7%; branch 3 at q = (1/9, 0, 0), ×2, 21 cm⁻¹, 3.5 km/s, 18 ps, 1.9%; branch 3 at q = (0, 0, 1/9), ×2, 20 cm⁻¹, 3.4 km/s, 19 ps, 1.8%; branch 3 at q = (0, 1/17, 1/9), ×4, 30 cm⁻¹, 3.9 km/s, 7.8 ps, 1.6%; branch 3 at q = (1/9, 1/17, 0), ×4, 30 cm⁻¹, 3.9 km/s, 7.5 ps, 1.6%; branch 3 at q = (1/9, 1/17, −1/9), ×4, 30 cm⁻¹, 3.8 km/s, 7.3 ps, 1.5%; branch 3 at q = (1/9, 0, −1/9), ×2, 19 cm⁻¹, 3.3 km/s, 15 ps, 1.4%; branch 2 at q = (0, 1/17, 0), ×2, 12 cm⁻¹, 2.5 km/s, 30 ps, 1.2%. The modes nearest Γ also stand for the longer waves that the mesh misses, so their shares, and those of the lowest frequencies, depend on the mesh.", "It would be 8% higher without four-phonon scattering, the same with one isotope of each element, and the same by relaxation times, which treat every collision as resisting the flow. Tunnelling between modes gives 26% of it, or 0.25 W/(m K), which is left out of the shares of the heat above. Our own correction for the longest sound waves, which phono3py's mesh samples poorly, gives 8% of the conductivity. In grains of 100 nm, whose walls scatter every phonon, it is 0.85 W/(m K), or 89% as much. That includes 0.25 W/(m K) of tunnelling, which was calculated again with the walls' scattering added to the modes' widths. Of the heat in those grains, tunnelling aside, half is carried below 44 cm⁻¹ and nine tenths below 166, and the lowest three branches carry 75%. With tunnelling, the conductivity within such a grain is 0.74 W/(m K) along a, 1.09 along b and 0.69 along c. Tunnelling isn't calculated again for the mean values without four-phonon scattering and with one isotope of each element, but is held at 0.25 W/(m K).", "By the fitted force constants, the lowest optical mode at Γ is 80 cm⁻¹, moving the atoms mostly along b, with 95% of its kinetic energy on Eu; and the lowest mode of the waves that double the cell, at q = (1/2, 0, 1/2), is 28 cm⁻¹, with 64% of its kinetic energy on Eu and 36% on Cl (17% on Cl1 and 15% on Cl2). Under 40 cm⁻¹ the fit can be off by tens of cm⁻¹, and can hide a weak instability. A mode can be low because its atoms are heavy, so these shares needn't show which atom is held most loosely.", "At 600 K its phonons are strongly damped. Heat then also shifts their frequencies, which is left out, and can change the value by a third or more.", "As calculated, the crystal has no gap, or one of under 0.1 eV. Heat that electrons carry, which is most of a good metal's, is left out, and so is their scattering of phonons. An element's sites are numbered in the order in which the structure lists them.", "A separate calculation of its harmonic spectrum, by frozen waves, found no imaginary mode at its own wavevectors.", "The remaining notes are on the crystal's structure and ground state.", "Its Eu has a moment of about 6 μB, which marks it as trivalent, or nearly so. The real trivalent ion has no moment in its ground state, since its orbital moment, which is left out here, cancels its spin. r²SCAN+rVV10 also puts its one empty majority-spin 4f level at or just above the Fermi level, which closes any real gap or makes it far too narrow."]}, "run_times": {"this_property": ["Drawing of randomly displaced supercells: 1 s on 4 vCPUs (AMD EPYC).", "r²SCAN+rVV10 single point, 182 runs (spin-polarised): from 24 s (24 atoms, 3×3×3 k-mesh) to 2.5 min (40 atoms, 48 k-points) on 16 vCPUs (AMD EPYC), summing to 3.7 h.", "phono3py and FourPhonon, phonon Boltzmann transport with three-phonon scattering and randomly sampled four-phonon processes, after a fit of force constants to given forces (8 atoms, 1,377 three-phonon q-points): 6.7 min on 16 vCPUs (AMD EPYC).", "Together these used 62 vCPU-hours."]}}